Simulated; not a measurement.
{"formula": "ZnSn4Sb5", "space_group": "R3m", "property": "relaxed structure and formation energy", "method": {"name": "r²SCAN+rVV10", "program": "dft", "known_error": "On layered crystals in our tests, it missed measured formation enthalpies by 0.08 eV per atom and volumes by 1.9% on average. Its competing phases and elements may have used any of our builds. Put on one zero, their energies agreed within 0.13 meV per atom in nine of ten, but about one magnetic run in fifty ended in another state."}, "notes": ["The values with spin–orbit coupling rest on a further run, with no atom moved. All the others leave it out.", "The hull is built from a list of measured and predicted phases of these elements, in the same method. Most of those were relaxed by a learned potential and then loosely by DFT, which in a few left the potential's cell as it was.", "The states at the Fermi level are averaged over about 0.1 eV.", "A label such as Sn1 counts that element's sites, in the structure's order.", "The formation energy is relative to hcp Zn, grey Sn and rhombohedral Sb.", "Our list of phases has no other structure of this formula, so none was compared."], "values": {"formation_energy_eV_per_atom": 0.088, "energy_above_hull_meV_per_atom": 129, "cohesive_energy_eV_per_atom": 2.86, "band_gap_eV": 0.0, "states_at_fermi_level_per_eV_per_atom": 0.26, "unenhanced_sommerfeld_coefficient_mJ_per_K2_per_mol_of_atoms": 0.62, "density_g_per_cm3": 5.47, "volume_Å3_per_atom": 34.91, "magnetic_order": "none", "formation_energy_with_spin_orbit_eV_per_atom": 0.089, "band_gap_with_spin_orbit_eV": 0.0, "states_at_fermi_level_with_spin_orbit_per_eV_per_atom": 0.27, "dimensions_of_bonding": 2, "is_polar": true, "nearest_neighbours_Å": {"Zn–Sb": 2.58, "Sn–Sb": 2.8}, "neighbours": {"Zn": "4 Sb (3 at 2.58 and 1 at 2.75 Å)", "Sn1": "4 Sb (3 at 2.90 and 1 at 3.36 Å)", "Sn2 and Sn3": "4 Sb at 2.80 to 2.86 Å [tetrahedron, angles 101 to 117°]", "Sn4": "4 Sb (3 at 2.87 and 1 at 3.27 Å) [tetrahedron, uneven bonds, angles 100 to 118°]", "Sb1": "4 Sn (3 at 2.87 and 1 at 3.36 Å)", "Sb2": "3 Zn at 2.58 Å and 1 Sn at 2.80 Å", "Sb3": "4 Sn (1 at 2.86 and 3 at 2.90 Å) [tetrahedron, angles 98 to 119°]", "Sb4": "4 Sn (3 at 2.86 and 1 at 3.27 Å) [tetrahedron, uneven bonds, angles 101 to 117°]", "Sb5": "1 Zn at 2.75 Å and 3 Sn at 2.85 Å"}, "lowest_mixture_of_other_formulas": [{"formula": "SnSb", "space_group": "C2/m", "share_of_atoms": 0.6, "formation_energy_eV_per_atom": -0.014, "structure_is_by_analogy": true}, {"formula": "ZnSnSb2", "space_group": "I-42d", "share_of_atoms": 0.4, "formation_energy_eV_per_atom": -0.083, "structure_is_from": "the Materials Project"}], "energy_above_that_mixture_meV_per_atom": 129}, "structure": {"cell": {"a": 4.397, "c": 62.54}, "sites": [["Zn", "3a", 0, 0, 0], ["Sn", "3a", 0, 0, 0.2004], ["Sn", "3a", 0, 0, 0.3853], ["Sn", "3a", 0, 0, 0.6019], ["Sn", "3a", 0, 0, 0.7919], ["Sb", "3a", 0, 0, 0.1467], ["Sb", "3a", 0, 0, 0.3406], ["Sb", "3a", 0, 0, 0.5562], ["Sb", "3a", 0, 0, 0.7397], ["Sb", "3a", 0, 0, 0.9561]], "relaxed_in": "r²SCAN+rVV10", "before_relaxation": {"source": "a calculated one from the Alexandria database", "space_group": "R3m", "cell": {"a": 4.473, "c": 63.376}, "sites": [["Zn", "3a", 0, 0, 0], ["Sn", "3a", 0, 0, 0.2001], ["Sn", "3a", 0, 0, 0.3855], ["Sn", "3a", 0, 0, 0.6018], ["Sn", "3a", 0, 0, 0.7927], ["Sb", "3a", 0, 0, 0.1474], ["Sb", "3a", 0, 0, 0.3405], ["Sb", "3a", 0, 0, 0.5556], ["Sb", "3a", 0, 0, 0.7397], ["Sb", "3a", 0, 0, 0.9559]]}}, "notes_on_the_results": {"notes": ["DFT reaches this structure both by itself and after a learned potential has taken the relaxation's first steps. No distortion of lower symmetry was looked for, except any that an order of spins or orbitals brings, so the crystal may be unstable against one.", "The strongest bonds, judged by their lengths, form layers, and the shortest contact between those is Sn–Sb at 3.36 Å.", "No moments survive from a start with parallel spins."]}, "run_times": {"relaxation_and_ground_state": ["The learned potential PET-MAD, first guess at the structure, which DFT may not use (10 atoms): 9 s on 4 vCPUs (AMD EPYC).", "r²SCAN+rVV10 single point, 3 runs (10 atoms): from 23 s to 26 s (both of those: 25 k-points, spin-polarised) on 4 vCPUs (Intel Xeon), summing to 73 s.", "r²SCAN+rVV10 single point (10 atoms, 121 k-points, spin-polarised, light settings): 14 s on 16 vCPUs (Intel Xeon).", "r²SCAN+rVV10 relaxation, 3 runs (10 atoms): from 16 s (49 k-points, 6 steps) to 48 s (169 k-points, 12 steps) on 16 vCPUs (Intel Xeon), summing to 89 s.", "r²SCAN+rVV10 relaxation (10 atoms, 49 k-points, 5 steps): 34 s on 4 vCPUs (Intel Xeon).", "r²SCAN+rVV10 single point with band energies (10 atoms, 169 k-points, bands at 88 k-points): 26 s on 16 vCPUs (Intel Xeon).", "r²SCAN+rVV10 single point with density of states (10 atoms, 64 k-points, 512-point k-mesh for the density of states): 11 s on 16 vCPUs (Intel Xeon).", "r²SCAN+rVV10+SOC single point with density of states (10 atoms, 64 k-points, 512-point k-mesh for the density of states): 44 s on 16 vCPUs (Intel Xeon).", "Together these used 57 vCPU-minutes."]}}